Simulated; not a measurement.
{"formula": "Ag3PS4", "space_group": "Pmn2_1", "property": "point defect", "of": {"defect": "O on S's site", "site": ["S", "2a", 0, 0.8084, 0.157]}, "method": {"name": "r²SCAN supercell at one k-point, searched from several starting structures in PBEsol, corrected for its size, and set against HSE06's band edges", "program": "VASP 6.6.1, with our DFT code for the band edges and the permittivity, and pydefect 0.10.1 for the correction", "known_error": "This sort of defect wasn't checked systematically, but donors' levels deeper than 0.1 eV were 0.4 eV from measured ones on average, and anion vacancies' 0.6 eV; formation energies were 0.5 eV off for Schottky and Frenkel pairs, nearly all in halides, and a like calculation of neutral oxygen vacancies was 0.8 eV off."}, "notes": ["An electron that might trap itself beside it wasn't sought. Only the nearest neighbours are listed, so longer bonds may be left out.", "The remaining notes are on the crystal's structure and ground state.", "r²SCAN puts Cu's and Ag's filled d levels too high, so such a compound's gap is typically 0.6 to 1.1 eV too narrow, and can close."], "caution": "Some of these results are doubtful; see the notes after them.", "structure": {"cell": {"a": 7.64, "b": 6.902, "c": 6.518}, "sites": [["Ag", "2a", 0, 0.1469, 0], ["Ag", "4b", 0.2245, 0.3006, 0.4476], ["P", "2a", 0, 0.806, 0.4711], ["S", "2a", 0, 0.0776, 0.6022], ["S", "2a", 0, 0.8084, 0.157], ["S", "4b", 0.2202, 0.6577, 0.5694]], "relaxed_in": "r²SCAN", "starting_structure": "a measured one from the Crystallography Open Database"}, "values": {"host_band_gap_eV": 2.24, "stable_charges": [0, -2], "transition_levels": [{"charges": "0/-2", "above_valence_band_eV": 1.91, "below_conduction_band_eV": 0.33}], "formation_energy_with_fermi_level_at_valence_band_top_eV": {"0": 0.49, "-1": 2.97, "-2": 4.31}, "formation_energy_with_fermi_level_in_mid_gap_eV": 0.49, "growth_for_these_energies": {"favours_the_defect": "most", "chemical_potentials_from_elements_at_0_K_eV": {"O": -2.85, "S": -0.46}, "in_equilibrium_with": ["solid Ag₇PS₆ from the Materials Project", "solid P₂O₅ from the Materials Project"]}}, "ground_state": {"method": "r²SCAN", "program": "our DFT code", "energy_above_hull_meV_per_atom": 0, "magnetic_order": "none"}, "notes_on_the_results": {"notes": ["Charges from +2 to −2 were calculated, in a supercell of 48 atoms whose images lie 9.5 Å apart. There, at one mean-value k-point, away from Γ, VASP relaxed 19 defect structures with PBEsol, and then, with r²SCAN, the best at each charge that the defect held. A relaxation stops, often at its first step in the second functional, once it is predicted to gain under 4 meV more in the first or 8 meV in the second, and that gain is counted. One that runs out of steps may have up to 50 meV left. The size correction (after Kumagai and Oba) uses a static permittivity of 8.8 to 9.7 by axis. Of three sites it is on the one that is lowest at a charge of 0, by 0.04 and 0.04 eV in PBEsol. Its other charges were started only there, and on another site its levels may differ.", "Aligned by the mean electrostatic potential, HSE06's valence-band top lies 0.50 eV below r²SCAN's, and its conduction-band bottom 0.23 eV above r²SCAN's, whose gap is 1.51 eV with the supercell's settings. Unless it is said below, a deep level stays put while those edges move, so its depth changes by that edge's shift.", "The level (0/−2) takes more than one electron at once (negative U), and there the charge −1 lies 0.57 eV higher.", "At a charge of 0, it has 1 P at 1.50 Å and 1 Ag at 2.36 Å, where S had 1 P at 2.05 Å and 3 Ag at 2.55 to 2.62 Å, and lies 0.5 Å off the site. At a charge of −2, it has 1 P at 1.50 Å and 1 Ag at 2.30 Å, where S had 1 P at 2.05 Å and 3 Ag at 2.55 to 2.62 Å, and lies 0.7 Å off the site, and one S atom has moved 1.4 Å towards the defect's site.", "With the Fermi level at the valence-band top, the formation energy is 2.61 eV at a charge of +2. By these runs that charge is never stable, and in a larger cell the defect may not keep it.", "O₂ is taken as no richer than at 1000 K and 1 bar, and all else is at 0 K. With the Fermi level less than 0.09 eV below the conduction-band bottom its energy is below zero, so it would form until it had pushed the Fermi level back."]}, "run_times": {"this_property": ["Our DFT code, r²SCAN single point (16 atoms, 36 k-points): 15 s on 4 vCPUs (AMD EPYC).", "Our DFT code, HSE06 single point (16 atoms, 36 k-points): 75 s on 16 vCPUs (AMD EPYC).", "Our DFT code, r²SCAN single point with band energies (16 atoms, 54 k-points, bands at 4 k-points): 18 s on 4 vCPUs (AMD EPYC).", "Our DFT code, r²SCAN DFPT Γ-point phonons, permittivity and Born charges with their ground state (16 atoms, 48 k-points, further k-points of its own for the field's response): 1.9 min on 16 vCPUs (AMD EPYC).", "pydefect, finite-size charge corrections, 17 runs: 2 to 3 s each on 4 vCPUs (Intel Xeon), summing to 37 s.", "Its runs, timed or not, include those on the perfect crystal, and any on an element, but not those behind its hull of competing phases."]}}